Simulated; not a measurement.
{"formula": "CaCuZn4", "space_group": "Pmma", "property": "relaxed structure and formation energy", "method": {"name": "r²SCAN", "program": "dft", "known_error": "On alloys and other crystals with few anions or none in our tests, it missed measured formation enthalpies by 0.05 eV per atom and volumes by 1.5% on average. Its competing phases and elements may have used any of our builds. Put on one zero, their energies agreed within 0.13 meV per atom in nine of ten, but about one magnetic run in fifty ended in another state."}, "notes": ["A learned potential took the relaxation's first steps, and DFT finished it. No distortion of lower symmetry was looked for, except any that an order of spins or orbitals brings, so the crystal may be unstable against one.", "The hull is built from a list of measured and predicted phases of these elements, in the same method. Most of those were relaxed by a learned potential and then loosely by DFT, which in a few left the potential's cell as it was.", "In our tests the cohesive energies of 22 transition metals missed by 0.4 eV per atom on average, and a compound carries its elements' errors in proportion.", "The states at the Fermi level are averaged over about 0.1 eV.", "A label such as Zn1 counts that element's sites, in the structure's order.", "The formation energy is relative to fcc Ca, fcc Cu and hcp Zn.", "Our list of phases has no other structure of this formula, so none was compared."], "values": {"formation_energy_eV_per_atom": -0.18, "energy_above_hull_meV_per_atom": 71, "cohesive_energy_eV_per_atom": 2.16, "band_gap_eV": 0.0, "states_at_fermi_level_per_eV_per_atom": 0.39, "unenhanced_sommerfeld_coefficient_mJ_per_K2_per_mol_of_atoms": 0.92, "density_g_per_cm3": 5.95, "volume_Å3_per_atom": 16.98, "magnetic_order": "none", "dimensions_of_bonding": 3, "is_polar": false, "nearest_neighbours_Å": {"Cu–Zn": 2.35, "Ca–Cu": 2.81}, "neighbours": {"Ca": "1 Cu at 2.81 Å and 12 Zn (2 at 3.06, 4 at 3.12 and 6 at 3.24 Å)", "Cu": "8 Zn (2 at 2.35, 4 at 2.52 and 2 at 2.60 Å) and 1 Ca at 2.81 Å", "Zn1": "2 Cu at 2.35 Å (180° apart), 8 Zn (4 at 2.75 and 4 at 2.89 Å) and 2 Ca at 3.24 Å [cuboctahedron]", "Zn2": "2 Cu at 2.60 Å, 8 Zn (6 at 2.75 and 2 at 2.94 Å) and 2 Ca at 3.06 Å [distorted cuboctahedron]", "Zn3": "2 Cu at 2.52 Å, 6 Zn at 2.75 to 2.94 Å and 4 Ca (2 at 3.12 and 2 at 3.24 Å)"}, "shortest_distances_of_other_pairs_Å": {"Ca–Ca": 3.95, "Cu–Cu": 3.95}, "lowest_mixture_of_other_formulas": [{"formula": "CaZn5", "space_group": "P6/mmm", "share_of_atoms": 0.5, "formation_energy_eV_per_atom": -0.263, "structure_is_from": "the Materials Project"}, {"formula": "CaCu2Zn3", "space_group": "P6/mmm", "share_of_atoms": 0.5, "formation_energy_eV_per_atom": -0.239, "structure_is_from": "Alexandria"}], "energy_above_that_mixture_meV_per_atom": 71}, "structure": {"cell": {"a": 7.542, "b": 3.95, "c": 6.84}, "sites": [["Ca", "2e", 0.25, 0, 0.3848], ["Cu", "2e", 0.25, 0, 0.7952], ["Zn", "2a", 0, 0, 0], ["Zn", "2f", 0.25, 0.5, 0.0427], ["Zn", "4j", 0.061, 0.5, 0.6981]], "relaxed_in": "r²SCAN", "before_relaxation": {"source": "a calculated one from the Alexandria database", "space_group": "Pmma", "cell": {"a": 7.806, "b": 3.951, "c": 6.908}, "sites": [["Ca", "2e", 0.25, 0, 0.3887], ["Cu", "2e", 0.25, 0, 0.7978], ["Zn", "2a", 0, 0, 0], ["Zn", "2f", 0.25, 0.5, 0.0504], ["Zn", "4j", 0.055, 0.5, 0.7022]]}}, "notes_on_the_results": {"notes": ["No lower state came from starting with parallel spins."]}, "run_times": {"relaxation_and_ground_state": ["The learned potential PET-MAD, first guess at the structure, which DFT may not use (12 atoms): 15 s on 4 vCPUs (AMD EPYC).", "r²SCAN single point, 4 runs (12 atoms): from 9 s (168 k-points, light settings) to 17 s (168 k-points, spin-polarised, light settings) on 4 vCPUs (AMD EPYC), summing to 54 s.", "r²SCAN single point (12 atoms, 450 k-points): 7 s on 16 vCPUs (AMD EPYC).", "r²SCAN relaxation, 2 runs (12 atoms): 10 s (192 k-points, 5 steps) and 26 s (450 k-points, 8 steps) on 16 vCPUs (AMD EPYC).", "r²SCAN single point with band energies (12 atoms, 224 k-points, bands at 204 k-points): 12 s on 16 vCPUs (AMD EPYC).", "Together these used 19 vCPU-minutes."]}}